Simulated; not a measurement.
{"formula": "Sr2Pt3CuZn4", "space_group": "P-4m2", "property": "relaxed structure and formation energy", "method": {"name": "r²SCAN", "program": "our DFT code", "known_error": "On alloys and other crystals with few anions or none in our tests, it missed measured formation enthalpies by 0.05 eV per atom and volumes by 1.5% on average. Its competing phases and elements may have used any of our builds. Put on one zero, their energies agreed within 0.13 meV per atom in nine of ten, but about one magnetic run in fifty ended in another state."}, "notes": ["A learned potential took the relaxation's first steps, and DFT finished it. No distortion of lower symmetry was looked for, except any that an order of spins or orbitals brings, so the crystal may be unstable against one.", "The values with spin–orbit coupling rest on a further run, with no atom moved. All the others leave it out. In our tests on six compounds, our DFT code and VASP differed by 0.01 eV per atom on average in the coupling's effect on the formation energy.", "The hull is built from a list of measured and predicted phases of these elements, in the same method. Most of those were relaxed by a learned potential and then loosely by DFT, which in a few left the potential's cell as it was.", "In our tests the cohesive energies of 22 transition metals missed by 0.4 eV per atom on average, and a compound carries its elements' errors in proportion.", "The states at the Fermi level are averaged over about 0.1 eV.", "A label such as Pt1 counts that element's sites, in the structure's order.", "The formation energy is relative to fcc Sr (ferromagnetic in r²SCAN, unlike the real metal; the moments lower that metal by about 8 meV per Sr atom), fcc Pt, fcc Cu and hcp Zn.", "Our list of phases has no other structure of this formula, so none was compared."], "values": {"formation_energy_eV_per_atom": -0.622, "energy_above_hull_meV_per_atom": 25, "cohesive_energy_eV_per_atom": 3.66, "band_gap_eV": 0.0, "states_at_fermi_level_per_eV_per_atom": 0.35, "unenhanced_sommerfeld_coefficient_mJ_per_K2_per_mol_of_atoms": 0.82, "density_g_per_cm3": 9.35, "volume_Å3_per_atom": 19.29, "magnetic_order": "none", "formation_energy_with_spin_orbit_eV_per_atom": -0.595, "band_gap_with_spin_orbit_eV": 0.0, "states_at_fermi_level_with_spin_orbit_per_eV_per_atom": 0.34, "dimensions_of_bonding": 3, "is_polar": false, "nearest_neighbours_Å": {"Cu–Zn": 2.51, "Pt–Zn": 2.51, "Sr–Pt": 3.27}, "neighbours": {"Sr": "6 Pt (4 at 3.27 and 2 at 3.37 Å), 8 Zn (4 at 3.30 and 4 at 3.40 Å) and 2 Cu at 3.37 Å", "Pt1": "4 Zn at 2.51 Å, 4 Cu at 3.03 Å and 4 Sr at 3.37 Å [distorted cuboctahedron]", "Pt2": "5 Zn (1 at 2.53 and 4 at 2.57 Å) and 4 Sr at 3.27 Å", "Cu": "4 Zn at 2.51 Å, 4 Pt at 3.03 Å and 4 Sr at 3.37 Å [distorted cuboctahedron]", "Zn1 and Zn2": "4 Pt at 2.57 Å, 4 Zn at 3.03 Å and 4 Sr at 3.40 Å [distorted cuboctahedron]", "Zn3": "3 Pt (2 at 2.51 and 1 at 2.53 Å), 2 Cu at 2.51 Å and 4 Sr at 3.30 Å"}, "lowest_mixture_of_other_formulas": [{"formula": "SrPt2Zn3", "space_group": "P6/mmm", "share_of_atoms": 0.6, "formation_energy_eV_per_atom": -0.689, "structure_is_by_analogy": true}, {"formula": "SrPtZn", "space_group": "P6_3/mmc", "share_of_atoms": 0.3, "formation_energy_eV_per_atom": -0.778, "structure_is_from": "Alexandria"}, {"formula": "Cu", "share_of_atoms": 0.1}], "energy_above_that_mixture_meV_per_atom": 25}, "structure": {"cell": {"a": 4.288, "c": 10.49}, "sites": [["Sr", "2g", 0, 0.5, 0.248], ["Pt", "1a", 0, 0, 0], ["Pt", "2g", 0, 0.5, 0.6342], ["Cu", "1b", 0.5, 0.5, 0], ["Zn", "1c", 0.5, 0.5, 0.5], ["Zn", "1d", 0, 0, 0.5], ["Zn", "2g", 0, 0.5, 0.8752]], "relaxed_in": "r²SCAN", "before_relaxation": {"source": "a calculated one from the Alexandria database", "space_group": "P-4m2", "cell": {"a": 4.395, "c": 10.393}, "sites": [["Sr", "2g", 0, 0.5, 0.2455], ["Pt", "1a", 0, 0, 0], ["Pt", "2g", 0, 0.5, 0.6332], ["Cu", "1b", 0.5, 0.5, 0], ["Zn", "1c", 0.5, 0.5, 0.5], ["Zn", "1d", 0, 0, 0.5], ["Zn", "2g", 0, 0.5, 0.8784]]}}, "notes_on_the_results": {"notes": ["No lower state came from starting with parallel spins."]}, "run_times": {"relaxation_and_ground_state": ["The learned potential PET-MAD, first guess at the structure, which DFT may not use (10 atoms): 12 s on 4 vCPUs (AMD EPYC).", "Our DFT code, r²SCAN single point, 5 runs (10 atoms): from 14 s (192 k-points, light settings) to 30 s (432 k-points) on 4 vCPUs (AMD EPYC), summing to 1.8 min.", "Our DFT code, r²SCAN relaxation (10 atoms, 196 k-points, 5 steps): 30 s on 4 vCPUs (AMD EPYC).", "Our DFT code, r²SCAN relaxation (10 atoms, 432 k-points, 5 steps): 17 s on 16 vCPUs (AMD EPYC).", "Our DFT code, r²SCAN single point with band energies (10 atoms, 256 k-points, bands at 115 k-points): 12 s on 16 vCPUs (AMD EPYC).", "Our DFT code, r²SCAN single point with density of states (10 atoms, 147 k-points, 1,176-point k-mesh for the density of states): 12 s on 16 vCPUs (AMD EPYC).", "Our DFT code, r²SCAN+SOC single point with density of states (10 atoms, 147 k-points, 1,176-point k-mesh for the density of states): 39 s on 16 vCPUs (AMD EPYC).", "Together these used 31 vCPU-minutes."]}}